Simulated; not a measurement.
{"formula": "Y2O2(O2)", "space_group": "C2/m", "property": "relaxed structure and formation energy", "method": {"name": "r²SCAN", "program": "dft", "known_error": "On oxides and halides in our tests, it missed measured formation enthalpies by 0.07 eV per atom and volumes by 1% on average. Its competing phases and elements may have used any of our builds. Put on one zero, their energies agreed within 0.13 meV per atom in nine of ten, but about one magnetic run in fifty ended in another state."}, "notes": ["A learned potential took the relaxation's first steps, and DFT finished it. No distortion of lower symmetry was looked for, except any that an order of spins or orbitals brings, so the crystal may be unstable against one.", "The hull is built from a list of measured and predicted phases of these elements, in the same method. Most of those were relaxed by a learned potential and then loosely by DFT, which in a few left the potential's cell as it was.", "In our tests the cohesive energies of 22 transition metals missed by 0.4 eV per atom on average, and a compound carries its elements' errors in proportion.", "A label such as O1 counts that element's sites, in the structure's order.", "The formation energy is relative to hcp Y (ferromagnetic in r²SCAN, unlike the real metal; the moments lower that metal by about 40 meV per Y atom) and O₂ molecules.", "The gap in r²SCAN is typically 20 to 30% too narrow, by our tests."], "structure": {"cell": {"a": 6.697, "b": 3.751, "c": 6.188, "beta": 96.79}, "sites": [["Y", "4i", 0.1875, 0, 0.2294], ["O", "4i", 0.1477, 0, 0.8546], ["O", "4i", 0.4104, 0, 0.559]], "relaxed_in": "r²SCAN", "before_relaxation": {"source": "a calculated one from the Open Quantum Materials Database", "space_group": "C2/m", "cell": {"a": 6.815, "b": 3.707, "c": 6.174, "beta": 96.09}, "sites": [["Y", "4i", 0.1821, 0, 0.2288], ["O", "4i", 0.1474, 0, 0.8545], ["O", "4i", 0.4069, 0, 0.5527]]}}, "values": {"formation_energy_eV_per_atom": -3.23, "energy_above_hull_meV_per_atom": 1, "cohesive_energy_eV_per_atom": 6.5, "band_gap_eV": 4.36, "gap_is_direct": false, "least_direct_gap_eV": 4.6, "density_g_per_cm3": 5.2, "volume_Å3_per_atom": 12.87, "magnetic_order": "none", "dimensions_of_bonding": 3, "is_polar": false, "nearest_neighbours_Å": {"O–O": 1.48, "Y–O": 2.24}, "neighbours": {"Y": "7 O at 2.24 to 2.42 Å [1 more O at 2.85 Å]", "O1": "4 Y (1 at 2.24, 2 at 2.27 and 1 at 2.30 Å)", "O2": "1 O at 1.48 Å and 3 Y (1 at 2.38 and 2 at 2.42 Å)"}, "shortest_distances_of_other_pairs_Å": {"Y–Y": 3.56}, "lowest_mixture_of_other_formulas": [{"formula": "Y2O3", "space_group": "Ia-3", "share_of_atoms": 0.833, "formation_energy_eV_per_atom": -3.871, "structure_is_from": "the Materials Project"}, {"formula": "O2", "space_group": "C2/m", "share_of_atoms": 0.167, "formation_energy_eV_per_atom": -0.028, "structure_is_from": "the Materials Project"}], "energy_above_that_mixture_meV_per_atom": 1}, "measured": ["Measured on YO2 (P21/c): volume 17.16 Å³/atom (diffraction)."], "notes_on_the_results": {"notes": ["Through its 7 O, Y shares edges with 7 Y, and corners with 4 Y.", "Learned potentials relaxed some other structures of this formula and put them higher, and DFT didn't calculate them. The nearest are in space groups P2_1/m, C2/c and P2_1/c, and are estimated to lie about 270, 465 and 485 meV per atom higher.", "The relaxed crystal is itself among the listed phases, one built by analogy with a form of NdO₂.", "No moments survive from a start with parallel spins.", "The band gap is indirect, from the zone-boundary point k = (0.5, 0.5, −0.5) to the zone-boundary point k = (0, 0, 0.5). The least direct gap lies at a point near k = (0.94, 0, 0.24). Here k is in the reciprocal axes of the conventional cell."]}, "run_times": {"relaxation_and_ground_state": ["The learned potential PET-MAD, first guess at the structure, which DFT may not use (6 atoms): 17 s on 4 vCPUs (Intel Xeon).", "r²SCAN single point, 2 runs (6 atoms): 5 s (120 k-points, spin-polarised) and 5 s (500 k-points) on 4 vCPUs.", "r²SCAN relaxation (6 atoms, 120 k-points, 7 steps): 29 s on 4 vCPUs (AMD EPYC 7R43).", "r²SCAN single point with band energies, 4 runs (6 atoms, 120 k-points): from 5 s (bands at 10 k-points) to 9 s (bands at 218 k-points) on 4 vCPUs (Intel Xeon), summing to 25 s.", "Together these used 5.4 vCPU-minutes."]}}